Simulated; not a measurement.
{"material": "amorphous SiO₂/largely crystalline HfO₂ with an oxide layer of 50% Hg and 50% Yb", "family": "dipole layers between amorphous silica and largely crystalline hafnia", "design": {"dopant": "Yb", "codopant": "Hg", "share": 50}, "added_cations_1e14_per_cm2": {"Hg": 3.63, "Yb": 3.63}, "method": "Learned potentials made this structure. NEP89 quenched the two films, and PET-MAD relaxed them, and then, with every mass set to 25 u, melted the middle of the stack at 5000 K, held it at 3200 K for 4.5 ps, cooled it to 1400 K in 9 ps and then to 100 K, and relaxed it. r²SCAN in VASP at 420 eV (PAW, Γ point, dipole correction) then relaxed it for up to 12 steps, towards 0.12 eV/Å. Atoms tagged 0 stayed where the potentials put them, and those tagged 2 moved as one body. A threshold shift is the vacuum step of a blank, which is the same stack with a layer of HfO₂, less this stack's. The learned potential is poor for open 4f shells, so it melted Lu in place of Yb, and only the DFT relaxation tells the two apart. There Yb is trivalent, with its 4f electrons held in the core, so their levels are left out of the gap. Our DFT code has no PAW file of Eu, Gd or Yb with 4f in the core, so VASP calculated these cells. The undoped ones are our DFT code's.", "check_against_measurements": "This method missed its check: for six elements, differences between mean shifts were 0.32 V off, where 0.25 was allowed and predicting no change gives 0.44. That supports a large change's direction, and not its size. The other quantities are unchecked. No measured shift was compared for Hg. No measured shift was compared for Yb.", "limits": "There is no silicon channel, gate metal or fixed charge, and the layer was put at the interface by hand. The potentials have no explicit long-range electrostatics. PET-MAD's energies favour large dipoles more than r²SCAN's do, so it probably exaggerates differences between layers. The slab's free faces can set its gap. The melt's height is fixed by an assumed volume for each oxide, which the added thickness mostly repeats.", "note": "This is one small glass. Its step scatters from glass to glass by 0.6 to 1.2 V, depending on the layer, so only the mean of many is a prediction. A state's shares are of its weight inside VASP's PAW spheres, and another division would give other shares.", "zero_of_the_shifts": "The blank only adds HfO₂ to HfO₂, which should shift nothing, yet its vacuum step lies 0.26 ± 0.05 V from that of the stack with no layer, for an unknown cause. So the zero of these shifts is unsure by about that much, and those from the blank were mostly more negative than the measured ones.", "r2SCAN": {"vacuum_step_hafnia_less_silica_eV": -0.925, "slab_gap_eV": 1.697, "highest_filled_state_shares": {"O": 0.92, "Si": 0.01, "Hf": 0.0, "Hg": 0.04, "Yb": 0.03}, "lowest_empty_state_shares": {"O": 0.41, "Si": 0.04, "Hf": 0.0, "Hg": 0.5, "Yb": 0.04}, "threshold_shift_V": -0.6, "largest_force_left_eV_per_angstrom": 0.063, "dopants": {"Hg": {"effective_coordination_number": 2.93, "oxygen_bond_angstrom": 2.203, "share_of_its_oxygens_on_Si": 0.7, "share_of_its_oxygens_on_Hf": 0.4}, "Yb": {"effective_coordination_number": 5.77, "oxygen_bond_angstrom": 2.215, "share_of_its_oxygens_on_Si": 0.38, "share_of_its_oxygens_on_Hf": 0.71}}, "Si_O_Si_bridges": 41, "oxygens_on_one_Si": 14, "O_O_bonds": 0}, "structure_from_the_learned_potentials": {"cell_angstrom": [10.5, 10.5, 29.0], "elements": "O Si Si O O O Si O O O O Si O Si Si O Si Si O O O Si Si O O O O O O O O O Si O O O Si Si O O O Si O O O O Si O Si O Si O O O O Si O O Si Si O O Si Si O O Si O Si O O O Hf O O Hf O O Hf O O O Hf Hf Hf O O Hf O O Hf O O Hf O O O Hf O O O O O O Hf Hf O O O O O O O O O O O Hf Hf O O O O O O Hf Hf O O Hf O O Hf Hf Hf O O O O Hf O Hf Hf Hf Hg O O O Hg Hg Yb O Hg O Yb Yb O O Yb O O O", "tags": "110111100111101011111011101101111001010000000011000001100111110010010000122122112221122122111222111111122111211212221221112122122211222221111221111111111111111111", "positions_angstrom": [[4.199, 3.67, 11.534], [1.727, 7.968, 9.348], [0.545, 3.571, 8.799], [1.264, 2.334, 9.559], [0.251, 4.674, 9.91], [6.828, 2.706, 12.02], [8.535, 3.825, 16.53], [4.433, 6.752, 5.212], [5.133, 9.379, 5.708], [1.704, 0.013, 14.116], [4.866, 5.542, 9.458], [9.551, 5.347, 10.731], [1.685, 2.393, 14.759], [8.955, 9.348, 6.848], [8.757, 8.423, 14.143], [5.259, 4.156, 5.268], [0.372, 7.496, 12.018], [0.828, 1.382, 13.771], [1.872, 7.126, 12.661], [2.61, 0.493, 10.887], [8.864, 4.116, 11.497], [8.358, 6.497, 8.102], [3.627, 9.727, 11.067], [10.077, 3.383, 16.475], [7.591, 2.385, 16.33], [4.256, 7.725, 7.649], [8.786, 6.346, 9.679], [10.093, 6.108, 12.014], [6.817, 6.023, 8.026], [9.832, 1.245, 14.267], [9.957, 8.472, 12.931], [9.688, 8.595, 15.496], [5.882, 0.322, 9.46], [9.848, 2.943, 7.824], [9.446, 10.3, 8.062], [5.072, 9.764, 10.348], [4.066, 5.213, 5.646], [1.153, 1.224, 10.753], [5.896, 3.523, 7.678], [5.955, 1.586, 5.753], [10.474, 4.151, 5.535], [6.244, 3.152, 6.132], [1.408, 8.662, 7.885], [2.59, 8.597, 5.645], [10.284, 9.016, 5.923], [8.441, 7.936, 7.422], [7.827, 3.115, 10.831], [0.907, 1.872, 12.209], [6.064, 0.06, 6.366], [7.864, 3.404, 5.946], [1.165, 8.214, 6.352], [2.559, 4.74, 5.198], [1.379, 4.453, 7.701], [8.602, 2.006, 9.947], [10.368, 0.256, 10.368], [1.242, 4.994, 6.15], [0.971, 6.608, 6.181], [2.399, 6.494, 9.107], [5.218, 2.425, 11.712], [8.984, 0.47, 9.491], [7.455, 10.363, 9.658], [7.027, 4.105, 9.862], [9.262, 3.897, 6.61], [3.867, 6.323, 8.439], [2.914, 8.608, 10.189], [5.434, 0.229, 7.866], [4.122, 8.143, 6.051], [0.509, 7.923, 10.43], [6.134, 4.733, 8.739], [9.126, 5.378, 7.252], [7.634, 10.082, 6.209], [3.843, 5.244, 7.245], [2.458, 0.584, 16.065], [5.542, 7.696, 21.985], [5.541, 10.419, 21.792], [0.168, 2.435, 18.157], [9.042, 7.695, 21.984], [7.294, 5.21, 23.746], [0.252, 8.143, 17.346], [5.836, 3.461, 19.244], [9.044, 10.419, 21.792], [0.291, 2.769, 23.796], [9.042, 3.917, 23.373], [9.196, 5.447, 19.56], [7.181, 2.219, 18.523], [3.791, 5.21, 23.747], [9.04, 2.445, 21.984], [4.318, 8.592, 16.863], [3.791, 8.018, 23.799], [7.292, 2.768, 23.802], [9.168, 10.196, 19.581], [8.363, 3.957, 18.232], [7.273, 6.255, 20.023], [9.043, 9.166, 23.375], [0.293, 8.018, 23.798], [0.293, 10.46, 23.749], [7.662, 7.269, 14.047], [1.98, 5.587, 19.452], [3.729, 6.493, 20.177], [5.066, 4.599, 14.569], [5.178, 8.535, 18.805], [2.027, 1.961, 18.637], [9.091, 6.747, 18.043], [0.291, 5.21, 23.747], [2.043, 3.916, 23.373], [7.259, 7.79, 18.235], [1.854, 8.743, 16.225], [3.511, 4.452, 18.717], [7.292, 10.459, 23.749], [3.901, 0.891, 20.165], [3.776, 2.068, 16.37], [9.044, 5.17, 21.789], [0.376, 4.17, 19.228], [2.043, 10.418, 21.792], [5.543, 5.17, 21.79], [5.543, 2.445, 21.986], [7.432, 9.084, 19.853], [5.543, 3.916, 23.373], [7.292, 6.581, 22.273], [1.499, 6.679, 17.915], [7.864, 4.965, 15.712], [0.241, 6.514, 20.238], [2.043, 2.444, 21.984], [8.834, 9.255, 17.775], [3.792, 2.769, 23.799], [3.792, 1.33, 22.275], [5.297, 5.397, 19.446], [7.293, 8.018, 23.8], [2.041, 5.17, 21.79], [2.042, 9.166, 23.374], [4.087, 9.931, 15.403], [3.114, 10.136, 17.933], [0.291, 6.58, 22.272], [5.543, 9.166, 23.375], [0.291, 1.33, 22.274], [2.042, 7.696, 21.982], [3.792, 10.46, 23.75], [0.566, 0.74, 16.862], [0.201, 1.124, 20.118], [2.007, 0.149, 19.566], [0.527, 9.239, 19.128], [7.291, 1.33, 22.275], [3.792, 6.581, 22.272], [5.655, 10.194, 19.735], [5.883, 9.801, 13.546], [5.955, 6.135, 17.735], [7.341, 1.099, 20.182], [7.873, 9.859, 14.199], [6.111, 2.574, 14.687], [3.089, 5.327, 12.093], [2.7, 8.508, 14.248], [5.766, 0.896, 18.106], [3.272, 3.664, 14.627], [4.892, 1.543, 13.055], [6.231, 6.319, 15.379], [9.087, 0.318, 15.971], [3.967, 9.276, 12.591], [5.425, 1.718, 10.199], [4.043, 2.413, 18.385], [8.98, 1.259, 18.226], [6.35, 8.359, 16.509], [4.11, 7.26, 15.387]]}, "structure_after_r2SCAN": {"cell_angstrom": [10.5, 10.5, 29.0], "elements": "O Si Si O O O Si O O O O Si O Si Si O Si Si O O O Si Si O O O O O O O O O Si O O O Si Si O O O Si O O O O Si O Si O Si O O O O Si O O Si Si O O Si Si O O Si O Si O O O Hf O O Hf O O Hf O O O Hf Hf Hf O O Hf O O Hf O O Hf O O O Hf O O O O O O Hf Hf O O O O O O O O O O O Hf Hf O O O O O O Hf Hf O O Hf O O Hf Hf Hf O O O O Hf O Hf Hf Hf Hg O O O Hg Hg Yb O Hg O Yb Yb O O Yb O O O", "tags": "110111100111101011111011101101111001010000000011000001100111110010010000122122112221122122111222111111122111211212221221112122122211222221111221111111111111111111", "positions_angstrom": [[4.175, 3.777, 11.361], [1.744, 7.976, 9.321], [0.545, 3.571, 8.799], [1.336, 2.326, 9.44], [0.19, 4.607, 9.946], [6.74, 2.696, 11.97], [8.422, 4.114, 16.157], [4.433, 6.752, 5.212], [5.133, 9.379, 5.708], [1.614, 0.254, 13.958], [4.88, 5.566, 9.453], [9.518, 5.351, 10.756], [1.574, 2.624, 14.641], [8.955, 9.348, 6.848], [8.698, 8.611, 13.913], [5.259, 4.156, 5.268], [0.351, 7.554, 11.917], [0.758, 1.625, 13.599], [1.864, 7.245, 12.545], [2.622, 0.505, 10.818], [8.777, 4.187, 11.576], [8.358, 6.497, 8.102], [3.645, 9.753, 11.005], [9.964, 3.665, 16.107], [7.487, 2.671, 16.02], [4.256, 7.725, 7.649], [8.791, 6.353, 9.677], [10.129, 6.14, 11.992], [6.817, 6.023, 8.026], [9.734, 1.52, 13.99], [9.928, 8.59, 12.739], [9.632, 8.755, 15.258], [5.887, 0.365, 9.442], [9.848, 2.943, 7.824], [9.446, 10.3, 8.062], [5.112, 9.794, 10.34], [4.066, 5.213, 5.646], [1.199, 1.272, 10.669], [5.896, 3.523, 7.678], [5.955, 1.586, 5.753], [10.474, 4.151, 5.535], [6.244, 3.152, 6.132], [1.408, 8.662, 7.885], [2.59, 8.597, 5.645], [10.284, 9.016, 5.923], [8.441, 7.936, 7.422], [7.818, 3.133, 10.864], [0.967, 2.077, 12.046], [6.064, 0.06, 6.366], [7.864, 3.404, 5.946], [1.165, 8.214, 6.352], [2.559, 4.74, 5.198], [1.379, 4.453, 7.701], [8.669, 2.048, 10.014], [10.41, 0.289, 10.343], [1.242, 4.994, 6.15], [0.971, 6.608, 6.181], [2.402, 6.485, 9.115], [5.13, 2.494, 11.59], [9.014, 0.515, 9.492], [7.467, 10.457, 9.641], [7.06, 4.091, 9.825], [9.262, 3.897, 6.61], [3.867, 6.323, 8.439], [2.946, 8.621, 10.129], [5.434, 0.229, 7.866], [4.122, 8.143, 6.051], [0.489, 7.951, 10.335], [6.134, 4.733, 8.739], [9.126, 5.378, 7.252], [7.634, 10.082, 6.209], [3.843, 5.244, 7.245], [2.37, 0.839, 15.874], [5.445, 8.078, 21.595], [5.444, 10.801, 21.402], [0.085, 2.744, 17.775], [8.945, 8.077, 21.594], [7.197, 5.591, 23.356], [0.151, 8.463, 17.076], [5.767, 3.833, 18.878], [8.947, 10.801, 21.402], [0.194, 3.151, 23.406], [8.945, 4.298, 22.983], [9.113, 5.764, 19.192], [7.1, 2.577, 18.175], [3.694, 5.592, 23.357], [8.943, 2.827, 21.594], [4.228, 8.849, 16.63], [3.694, 8.4, 23.409], [7.194, 3.15, 23.412], [9.079, 10.561, 19.239], [8.277, 4.293, 17.863], [7.184, 6.618, 19.656], [8.946, 9.548, 22.985], [0.195, 8.4, 23.408], [0.196, 10.842, 23.359], [7.549, 7.515, 13.769], [1.881, 5.905, 19.103], [3.617, 6.855, 19.795], [4.885, 4.895, 14.306], [5.15, 8.843, 18.517], [1.963, 2.203, 18.076], [8.991, 7.081, 17.721], [0.194, 5.592, 23.357], [1.946, 4.298, 22.983], [7.179, 8.136, 17.926], [1.797, 9.072, 16.055], [3.42, 4.78, 18.397], [7.195, 10.84, 23.359], [3.796, 1.296, 19.8], [3.806, 2.321, 16.038], [8.947, 5.551, 21.399], [0.293, 4.476, 18.852], [1.946, 10.8, 21.402], [5.446, 5.552, 21.401], [5.446, 2.827, 21.596], [7.345, 9.473, 19.508], [5.446, 4.298, 22.984], [7.194, 6.963, 21.883], [1.366, 6.95, 17.558], [7.719, 5.24, 15.353], [0.145, 6.833, 19.863], [1.946, 2.826, 21.594], [8.737, 9.594, 17.464], [3.695, 3.151, 23.41], [3.695, 1.711, 21.885], [5.199, 5.75, 19.109], [7.196, 8.399, 23.411], [1.944, 5.551, 21.4], [1.945, 9.547, 22.984], [3.981, 10.185, 15.187], [3.088, 10.386, 17.71], [0.194, 6.962, 21.882], [5.446, 9.548, 22.985], [0.194, 1.712, 21.884], [1.944, 8.078, 21.592], [3.695, 10.842, 23.36], [0.419, 0.938, 16.56], [0.143, 1.516, 19.731], [1.907, 0.485, 19.226], [0.422, 9.587, 18.85], [7.194, 1.712, 21.885], [3.694, 6.963, 21.883], [5.569, 10.554, 19.375], [5.821, 9.972, 13.499], [5.85, 6.466, 17.396], [7.238, 1.471, 19.825], [7.88, 10.077, 13.952], [5.746, 2.652, 14.604], [3.118, 5.48, 11.947], [2.555, 8.718, 14.087], [5.698, 1.246, 17.763], [3.064, 4.015, 14.47], [4.686, 1.614, 12.886], [6.087, 6.579, 15.1], [8.949, 0.608, 15.674], [3.932, 9.305, 12.525], [5.36, 1.768, 10.099], [3.98, 2.761, 18.068], [8.887, 1.609, 17.899], [6.256, 8.669, 16.196], [3.99, 7.509, 15.176]]}, "run_times": ["melt and quench of 2 cells with the learned potential PET-MAD, 64 runs (162 atoms): 2,066 to 5,110 s each on 4 vCPUs (AMD EPYC, Intel Xeon).", "r²SCAN relaxation in VASP, 114 runs (162 atoms): 1,235 to 19,064 s each on 16 vCPUs (AMD EPYC, Intel Xeon).", "HSE06 single point in VASP, 3 runs (162 atoms): 1,603 to 1,974 s each on 16 vCPUs (AMD EPYC)."]}